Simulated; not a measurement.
{"formula": "CuGa3As2Se2", "space_group": "P-4m2", "property": "point defect", "of": {"defect": "N on Se's site"}, "method": {"name": "r²SCAN supercell at one k-point, searched from several starting structures in PBEsol, corrected for its size, and set against HSE06's band edges", "program": "VASP 6.6.1, with our DFT code for the band edges and the permittivity, and pydefect 0.10.1 for the correction", "known_error": "Twenty-four acceptors' levels were 0.26 eV from measured ones on average, and mostly too deep; formation energies were 0.5 eV off for Schottky and Frenkel pairs, nearly all in halides, and a like calculation of neutral oxygen vacancies was 0.8 eV off."}, "notes": ["N₂ is taken as no richer than at 1000 K and 1 bar, and all else is at 0 K.", "The remaining notes are on the crystal's structure and ground state.", "r²SCAN puts Cu's and Ag's filled d levels too high, so such a compound's gap is typically 0.6 to 1.1 eV too narrow, and can close."], "caution": "Some of these results are doubtful; see the notes after them.", "structure": {"cell": {"a": 3.976, "c": 11.282}, "sites": [["Cu", "1a", 0, 0, 0], ["Ga", "1d", 0, 0, 0.5], ["Ga", "2f", 0.5, 0.5, 0.2484], ["As", "2g", 0, 0.5, 0.3737], ["Se", "2g", 0, 0.5, 0.8801]], "relaxed_in": "r²SCAN", "starting_structure": "a calculated one, made by putting other elements into a structure from the Materials Project or the Crystallography Open Database and relaxing it with the learned potential PET-OMat"}, "values": {"host_band_gap_eV": 0.97, "stable_charges": [0, -1], "transition_levels": [{"charges": "0/-1", "above_valence_band_eV": 0.14, "below_conduction_band_eV": 0.83, "kind": "probably a shallow acceptor"}], "formation_energy_with_fermi_level_at_valence_band_top_eV": {"0": 2.65, "-1": 2.79}, "formation_energy_with_fermi_level_in_mid_gap_eV": 2.3, "growth_for_these_energies": {"favours_the_defect": "most", "chemical_potentials_from_elements_at_0_K_eV": {"N": -1.03, "Se": -0.91}, "in_equilibrium_with": ["the phases into which the crystal would decompose, in its place", "elemental Cu", "N₂ gas at 1000 K and 1 bar", "solid GaAs from the Materials Project", "solid GaSe from the Materials Project"]}, "unpaired_electrons": {"0": 1, "-1": 0}}, "ground_state": {"method": "r²SCAN", "program": "our DFT code", "energy_above_hull_meV_per_atom": 9, "magnetic_order": "none"}, "notes_on_the_results": {"notes": ["Charges from +1 to −1 were calculated, in a supercell of 64 atoms whose images lie 11.2 Å apart. There, at one mean-value k-point, away from Γ, VASP relaxed six defect structures with PBEsol, and then, with r²SCAN, the best at each charge that the defect held. A relaxation stops, often at its first step in the second functional, once it is predicted to gain under 4 meV more in the first or 8 meV in the second, and that gain is counted. One that runs out of steps may have up to 50 meV left. The size correction (after Kumagai and Oba) uses a static permittivity of 11.5 to 12.3 by axis, from our DFT code's perturbation theory with r²SCAN. That functional gives this crystal a direct gap of only 0.30 eV, so the permittivity is a rough one, from a coarse k-mesh that avoids the points of high symmetry.", "Aligned by the mean electrostatic potential, HSE06's valence-band top lies 0.48 eV below r²SCAN's, and its conduction-band bottom 0.20 eV above r²SCAN's, whose gap is 0.29 eV with the supercell's settings. Unless it is said below, a deep level stays put while those edges move, so its depth changes by that edge's shift.", "At a charge of 0 the hole has a wide orbital made of the band's own states, so that hole's energy is counted from the valence-band top, and moves with it from r²SCAN to HSE06.", "At a charge of −1, it has 2 Ga at 1.94 Å and 2 Cu at 1.96 Å, where Se had 2 Cu at 2.40 Å and 2 Ga at 2.46 Å. At a charge of 0, with one unpaired electron and 45% of the atoms' spin on two Cu and one N, it has 2 Ga at 1.95 Å and 2 Cu at 1.96 Å, where Se had 2 Cu at 2.40 Å and 2 Ga at 2.46 Å, and lies 0.3 Å off the site.", "These energies put the crystal 9 meV per atom above its competing phases of other formulas, which is within the functional's error, so it is taken as level with them, which narrows the chemical potentials' range or fixes them.", "The level (0/−1) is probably shallow, since nearly all of its depth is the correction for the cell's size. Only the nearest neighbours are listed, so longer bonds may be left out."]}, "run_times": {"this_property": ["Our DFT code, r²SCAN single point (8 atoms, 50 k-points): 9 s on 4 vCPUs (AMD EPYC).", "Our DFT code, HSE06 single point with band energies, 2 runs (8 atoms, 147 k-points): 71 s (bands at 2 k-points) and 2.4 min (bands at 5 k-points) on 16 vCPUs (AMD EPYC).", "Our DFT code, HSE06 single point (8 atoms, 147 k-points): 47 s on 16 vCPUs (AMD EPYC).", "Our DFT code, r²SCAN single point with band energies (8 atoms, 150 k-points, bands at 4 k-points): 14 s on 4 vCPUs (AMD EPYC).", "Our DFT code, r²SCAN DFPT permittivity and Born charges with their ground state (8 atoms, 50 k-points): 4.5 min on 4 vCPUs (AMD EPYC).", "Our DFT code, r²SCAN DFPT Γ-point phonons with their ground state (8 atoms, 50 k-points): 24 min on 4 vCPUs (AMD EPYC).", "pydefect, finite-size charge corrections, 5 runs: 2 s each on 4 vCPUs, summing to 10 s.", "Its runs, timed or not, include those on the perfect crystal, and any on an element, but not those behind its hull of competing phases."]}}